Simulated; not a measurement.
{"formula": "La2ZnTiO6", "space_group": "P2_1/c", "property": "point defect", "of": {"defect": "interstitial H"}, "method": {"name": "HSE06 supercell at one k-point, with the atoms held where r²SCAN left them after a search in PBEsol, and corrected for its size", "program": "VASP 6.6.1, with our DFT code for the band gap and the permittivities, and pydefect 0.10.1 for the correction", "known_error": "Hydrogen's levels were 0.09 eV from measured ones on average in eight semiconductors, though in wide gaps it came out deep where a shallow state is also seen."}, "notes": ["Charges from +1 to −1 were calculated, in a supercell of 80 atoms whose images lie 11.1 Å apart. There, at one mean-value k-point, away from Γ, VASP relaxed eleven defect structures with PBEsol, and then, with r²SCAN, the best at each charge that the defect held. A relaxation stops, often at its first step in the second functional, once it is predicted to gain under 4 meV more in the first or 8 meV in the second, and that gain is counted. One that runs out of steps may have up to 50 meV left. The size correction (after Kumagai and Oba) uses a static permittivity of 37 to 40 by axis.", "Only its likeliest places were calculated, so a lower one may have been missed. Only the nearest neighbours are listed, so longer bonds may be left out.", "The remaining notes are on the crystal's structure and ground state.", "In a wide-gap oxide of Ti, V, Nb, Ta, Mo or W, the gap in r²SCAN is typically 0 to 15% below the measured edge of absorption, by our tests."], "caution": "Some of these results are doubtful; see the notes after them.", "values": {"host_band_gap_eV": 4.69, "stable_charges": [1, 0, -1], "transition_levels": [{"charges": "+1/0", "above_valence_band_eV": 3.8, "below_conduction_band_eV": 0.89}, {"charges": "0/-1", "above_valence_band_eV": 3.88, "below_conduction_band_eV": 0.81}]}, "structure": {"cell": {"a": 5.568, "b": 5.629, "c": 9.651, "beta": 125.17}, "sites": [["La", "4e", 0.2572, 0.0387, 0.7492], ["Zn", "2a", 0, 0, 0], ["Ti", "2d", 0.5, 0, 0.5], ["O", "4e", 0.1773, 0.0205, 0.2588], ["O", "4e", 0.2628, 0.7023, 0.0421], ["O", "4e", 0.3433, 0.2192, 0.0446]], "relaxed_in": "r²SCAN", "starting_structure": "a measured one from the Crystallography Open Database"}, "ground_state": {"method": "r²SCAN", "program": "our DFT code", "energy_above_hull_meV_per_atom": 0, "magnetic_order": "none"}, "notes_on_the_results": {"notes": ["VASP then ran HSE06 on three of the defect's structures and on the perfect cell, with the atoms held. Those are the states that were stable in r²SCAN or might become so, and the hybrid hasn't tested any other charge. The valence-band top is the perfect cell's highest level, moved by r²SCAN's step from its k-point to the true top, and the gap of 4.7 eV is HSE06's by our DFT code.", "As the Fermi level rises through the gap, the defect's charge goes from +1 to 0, then −1. (+1/0) lies 3.80 eV above the valence-band top and 0.89 eV below the conduction-band bottom. (0/−1) lies 3.88 eV above the valence-band top and 0.81 eV below the conduction-band bottom.", "Counting from the valence-band top, the study from r²SCAN's energies, in the same gap, has (+1/−1) at 3.75 eV.", "At a charge of +1, it has 1 O at 0.98 Å. At a charge of 0, with one unpaired electron and 91% of the atoms' spin on one Ti, it has 1 O at 0.98 Å. At a charge of −1, it has 1 Ti at 1.77 Å, 2 O at 2.00 to 2.06 Å and 2 La at 2.16 to 2.34 Å.", "The charge 0 is stable by only 0.04 eV, which is within this method's error, so it may not be stable at all. In such a compound of Ti, HSE06's gap may be too wide as well as too narrow, and the levels' depths err with it."]}, "run_times": {"this_property": ["Our DFT code, r²SCAN single point (20 atoms, 36 k-points): 17 s on 4 vCPUs (AMD EPYC).", "Our DFT code, HSE06 single point with band energies (20 atoms, 24 k-points, bands at 5 k-points): 2.1 min on 16 vCPUs (AMD EPYC).", "Our DFT code, r²SCAN single point with band energies (20 atoms, 72 k-points, bands at 4 k-points): 25 s on 4 vCPUs (AMD EPYC).", "Our DFT code, r²SCAN DFPT Γ-point phonons, permittivity and Born charges with their ground state (20 atoms, 36 k-points, further k-points of its own for the field's response): 48 s on 16 vCPUs (AMD EPYC).", "pydefect, finite-size charge corrections, 18 runs: 2 to 4 s each on 4 vCPUs, summing to 50 s.", "Its runs, timed or not, include those on the perfect crystal, and the semilocal search for the defect's structures."]}}